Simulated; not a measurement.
{"material": "Li2PdH2", "space_group": "I4/mmm (139)", "method": "Plane-wave PAW DFT in our DFT code, on a perfect, fully ordered crystal, which may really be disordered, or stable only at another pressure or temperature. The main method, r²SCAN, relaxed it at 0 K within its space group, and searched its primitive cell for a lower electronic or magnetic state. Its Fermi surface is in r²SCAN, PBEsol, LAK (the meta-GGA of Lebeda, Aschebrock and Kümmel), HSE06 and r²SCAN with spin–orbit coupling, all from that structure and any moments, with no further search. Spin–orbit coupling is left out unless it's named. The interpolated bands were cut into sheets at a row of energies, for a thermal mean at 295 K, and Chambers's formula was summed over the electrons' semiclassical orbits on them, without magnetic breakdown. Except in any section on phonons, the scattering isn't calculated. Every state is assumed to have either the same mean free path λ or the same relaxation time, whose size then cancels from the weak-field Hall coefficient. The Hall tensors for assumed scattering in r²SCAN, PBEsol, LAK, HSE06 and r²SCAN with spin–orbit coupling, at 295 and 0 K, and any bands' parts of them, come instead from further runs, in which our own code summed the weak-field limit of Chambers's formula over the sheets' triangles, with no orbits. Those sheets were cut at the usual accuracy.", "definitions": "The Hall tensor R is that of E = (R B) × J, and is negative for electrons. Its mean is a third of its trace. The Hall density is 1/|eR|, from that mean, and counts the carriers only for a single round pocket. ρλ is the resistivity times an equal path, and its mean is that of the mean conductivity. The Hall mobility is the size of the mean R over the mean resistivity, so in an anisotropic metal it mixes directions. It's left out where the anisotropy is extreme, or puts it above the mobility for every choice of axes. The ballistic conductance is per area of the named plane. x lies along a, y in the plane of a and b, and z at right angles to both.", "tests": "Our tests, as shares of a Hall tensor's largest component (or of 0.5e-10 m³/C, if that is more), for assumed scattering: in the main method, finer meshes and sheets moved about 4,000 metals' tensors at 0 K by a median 0.3%, about one in 100 by over 10%, and the worst by 56%. Our own sum over the triangles stands in for the orbits where the usual sheets failed, where ρλ differs over tenfold between directions, or where the tensors at 0 and 295 K lie very far apart. In PBEsol, VASP with BoltzTraP2 repeated 131 cells of up to 8 atoms within a median 2.5% for equal paths and 5% for equal times, though a tenth were over about 20% off, and the worst 73%. The finer settings moved the mean transverse magnetoresistance at 100 T nm by a median 0.3% of itself and up to 20%, where it's over 0.001%. HSE06's k-mesh is twice as coarse as the others', and neither it nor the phonons' meshes were tested.", "lab_check": "Our Hall coefficients missed their lab check, which was fixed beforehand for equal paths. In 15 nonmagnetic compounds at room temperature, two of them silicides and none an aluminide, the main method's differed from the measured ones by a median 59%, with one sign wrong, and 5 of 14 elements' signs were wrong too. For equal times the compounds' differed by 57%, with no sign wrong. With the phonons' own scattering they differed by 39%, with no sign wrong, in the 14 that gave a value. Most of the measurements are of films or were read off figures, and three doubtful ones were left out. Other studies of three of our worst misses, which we looked for only afterwards, differ from those used by up to tenfold and lie nearer to ours, so these figures may overstate our errors up to twofold.", "series": ["Crystals in I4/mmm with 2 H, 1 Pd and 2 X in the primitive cell: Hall coefficients"], "doubts": ["Some of these results are doubtful; see the notes after them."], "with_the_phonons'_scattering": "Its phonons weren't calculated, so its stability is unchecked too.", "Hall_coefficient_at_295_K_for_assumed_scattering_1e-10_m3_C": {"r²SCAN": {"equal_mean_free_paths": {"field along a": -5.53, "field along c": -7.1, "mean": -6.05}, "equal_relaxation_times": {"field along a": -4.31, "field along c": -5.98, "mean": -4.87}}, "PBEsol": {"equal_mean_free_paths": {"field along a": -5.09, "field along c": -6.01, "mean": -5.39}, "equal_relaxation_times": {"field along a": -3.66, "field along c": -6.53, "mean": -4.62}}, "LAK": {"equal_mean_free_paths": {"field along a": -6.65, "field along c": -8.67, "mean": -7.33}, "equal_relaxation_times": {"field along a": -5.38, "field along c": -4.96, "mean": -5.24}}, "HSE06": {"equal_mean_free_paths": {"field along a": -5.88, "field along c": -7.87, "mean": -6.54}, "equal_relaxation_times": {"field along a": -4.04, "field along c": -3.63, "mean": -3.9}}, "r²SCAN with spin–orbit coupling": {"equal_mean_free_paths": {"field along a": -5.41, "field along c": -7.04, "mean": -5.95}, "equal_relaxation_times": {"field along a": -4.24, "field along c": -6.09, "mean": -4.85}}}, "its_mean_for_equal_paths": {"sign": "All 5 methods with a value have it negative, though they share that assumption.", "range_across_methods_1e-10_m3_C": 1.94, "as_percent_of_their_mean_size": 31.0}, "from_that_mean": {"r²SCAN": {"sign": "as of electrons", "Hall_density_1e22_per_cm3": 1.03, "Hall_density_per_atom": 0.101, "Hall_mobility_for_each_nm_of_path_cm2_V_s": 1.63}, "PBEsol": {"sign": "as of electrons", "Hall_density_1e22_per_cm3": 1.16, "Hall_density_per_atom": 0.113, "Hall_mobility_for_each_nm_of_path_cm2_V_s": 1.59}, "LAK": {"sign": "as of electrons", "Hall_density_1e22_per_cm3": 0.852, "Hall_density_per_atom": 0.0835, "Hall_mobility_for_each_nm_of_path_cm2_V_s": 1.79}, "HSE06": {"sign": "as of electrons", "Hall_density_1e22_per_cm3": 0.954, "Hall_density_per_atom": 0.0935, "Hall_mobility_for_each_nm_of_path_cm2_V_s": 1.68}, "r²SCAN with spin–orbit coupling": {"sign": "as of electrons", "Hall_density_1e22_per_cm3": 1.05, "Hall_density_per_atom": 0.103, "Hall_mobility_for_each_nm_of_path_cm2_V_s": 1.61}}, "by_band_in_r²SCAN_for_equal_paths": {"about": "The bands near the Fermi level, upwards in energy, but for those with next to no part. Two that a screw axis sticks together on a face of the zone count as one.", "bands": [{"percent_of_the_conductivity": 37.7, "part_of_the_mean_Hall_coefficient_1e-10_m3_C": 3.6}, {"percent_of_the_conductivity": 62.3, "part_of_the_mean_Hall_coefficient_1e-10_m3_C": -9.66}]}, "magnetoresistance": {"about": "The rise of the resistivity in a field, in % and to no finer than 0.001, for equal paths. It depends only on the field times the path. A mean is over fields and currents along x, y and z. These values have no lab check.", "transverse_mean": {"r²SCAN": {"100 T nm": 0.93, "1000 T nm": 42.0}, "PBEsol": {"100 T nm": 1.0, "1000 T nm": 41.0}, "LAK": {"100 T nm": 0.9, "1000 T nm": 46.0}, "HSE06": {"100 T nm": 0.87, "1000 T nm": 44.0}, "r²SCAN with spin–orbit coupling": {"100 T nm": 0.93, "1000 T nm": 42.0}}, "longitudinal_mean": {"r²SCAN": {"100 T nm": 1.1, "1000 T nm": 52.0}, "PBEsol": {"100 T nm": 1.1, "1000 T nm": 48.0}, "LAK": {"100 T nm": 1.2, "1000 T nm": 57.0}, "HSE06": {"100 T nm": 1.1, "1000 T nm": 54.0}, "r²SCAN with spin–orbit coupling": {"100 T nm": 1.1, "1000 T nm": 52.0}}, "in_r²SCAN_at_100_T_nm": {"field along x": {"current along x": 0.11, "current along y": 0.072, "current along z": 0.43}, "field along y": {"current along x": 0.072, "current along y": 0.11, "current along z": 0.43}, "field along z": {"current along x": 2.3, "current along y": 2.3, "current along z": 3.2}}}, "Fermi_surface": {"r²SCAN": {"rho_lambda_1e-16_ohm_m2": {"along a": 25.4, "along c": 466.0, "mean": 37.1}, "mean_speed_1e5_m_s": 7.99, "ballistic_conductance_1e15_S_m2": {"(001)": 0.0562, "(100)": 0.252, "(110)": 0.251, "(101)": 0.241, "(111)": 0.247}}, "PBEsol": {"rho_lambda_1e-16_ohm_m2": {"along a": 23.5, "along c": 331.0, "mean": 34.0}, "mean_speed_1e5_m_s": 7.74, "ballistic_conductance_1e15_S_m2": {"(001)": 0.0691, "(100)": 0.273, "(110)": 0.274, "(101)": 0.262, "(111)": 0.269}}, "LAK": {"rho_lambda_1e-16_ohm_m2": {"along a": 28.0, "along c": 546.0, "mean": 41.0}, "mean_speed_1e5_m_s": 7.51, "ballistic_conductance_1e15_S_m2": {"(001)": 0.049, "(100)": 0.228, "(110)": 0.228, "(101)": 0.219, "(111)": 0.223}}, "HSE06": {"rho_lambda_1e-16_ohm_m2": {"along a": 26.7, "along c": 497.0, "mean": 39.0}, "mean_speed_1e5_m_s": 8.68, "ballistic_conductance_1e15_S_m2": {"(001)": 0.0526, "(100)": 0.239, "(110)": 0.239, "(101)": 0.229, "(111)": 0.235}}, "r²SCAN with spin–orbit coupling": {"rho_lambda_1e-16_ohm_m2": {"along a": 25.3, "along c": 463.0, "mean": 36.9}, "mean_speed_1e5_m_s": 8.0, "ballistic_conductance_1e15_S_m2": {"(001)": 0.0565, "(100)": 0.253, "(110)": 0.252, "(101)": 0.243, "(111)": 0.248}}}, "at_0_K": {"Hall_coefficient_1e-10_m3_C": {"r²SCAN": {"equal_mean_free_paths": {"field along a": -5.5, "field along c": -7.11, "mean": -6.04}, "equal_relaxation_times": {"field along a": -4.3, "field along c": -6.0, "mean": -4.87}}, "LAK": {"equal_mean_free_paths": {"field along a": -6.57, "field along c": -8.66, "mean": -7.27}, "equal_relaxation_times": {"field along a": -5.35, "field along c": -5.0, "mean": -5.23}}}, "largest_change_of_a_component_with_finer_meshes_and_sheets_in_r²SCAN": {"equal_mean_free_paths": {"1e-10_m3_C": 0.007, "percent_of_the_largest_component": 0.1}, "equal_relaxation_times": {"1e-10_m3_C": 0.022, "percent_of_the_largest_component": 0.4}}}, "copper_calculated_likewise": {"Hall_coefficient_at_295_K_1e-10_m3_C": {"with_the_phonons'_scattering": {"r²SCAN": -0.399, "PBEsol": -0.389, "RPBE": -0.477}, "equal_mean_free_paths": {"r²SCAN": -0.357, "PBEsol": -0.358, "LAK": -0.35, "HSE06": -0.375}, "equal_relaxation_times": {"r²SCAN": -0.452, "PBEsol": -0.453, "LAK": -0.444, "HSE06": -0.472}}, "transverse_magnetoresistance_at_100_T_nm_percent": {"r²SCAN": 0.027, "PBEsol": 0.027, "LAK": 0.027, "HSE06": 0.028}}, "structure_in_r²SCAN": {"conventional_cell": {"lengths_A": [3.0887, 3.0887, 10.2683], "angles_deg": [90.0, 90.0, 90.0]}, "primitive_vectors_A": [[-1.5444, 1.5444, 5.1341], [1.5444, -1.5444, 5.1341], [1.5444, 1.5444, -5.1341]], "fractional_sites": [["Li", 0.3543, 0.3543, 0.0], ["Li", 0.6457, 0.6457, 0.0], ["Pd", 0.0, 0.0, 0.0], ["H", 0.1627, 0.1627, 0.0], ["H", 0.8373, 0.8373, 0.0]]}, "notes_on_the_results": {"doubts": ["In r²SCAN its ρλ differs 18-fold between directions, so a polycrystal's Hall coefficient can lie far from this mean."]}, "run_times": ["r²SCAN relaxation of the crystal, with a search for lower electronic states, in our DFT code (5 atoms): 336 s on 32 vCPUs (AMD EPYC 9755).", "r²SCAN Fermi sheets at 295 K, with their orbits in a magnetic field, in our DFT code (5 atoms): 47 s on 16 vCPUs (AMD EPYC 9755).", "r²SCAN Fermi sheets at 0 K, with their orbits in a magnetic field, in our DFT code, 2 runs (5 atoms): 30 to 45 s each on 16 vCPUs (AMD EPYC, Intel Xeon).", "PBEsol Fermi sheets at 295 K, with their orbits in a magnetic field, in our DFT code (5 atoms): 48 s on 16 vCPUs (Intel Xeon).", "LAK Fermi sheets at 295 K, with their orbits in a magnetic field, in our DFT code (5 atoms): 31 s on 16 vCPUs (Intel Xeon).", "LAK Fermi sheets at 0 K, with their orbits in a magnetic field, in our DFT code (5 atoms): 35 s on 16 vCPUs (Intel Xeon).", "HSE06 Fermi sheets at 295 K, with their orbits in a magnetic field, in our DFT code (5 atoms): 75 s on 16 vCPUs (Intel Xeon).", "r²SCAN with spin–orbit coupling Fermi sheets at 295 K, with their orbits in a magnetic field, in our DFT code (5 atoms): 109 s on 16 vCPUs (Intel Xeon).", "r²SCAN Fermi sheets at 295 K, for the sum over their triangles, in our DFT code (5 atoms): 39 s on 16 vCPUs (AMD EPYC).", "PBEsol Fermi sheets at 295 K, for the sum over their triangles, in our DFT code (5 atoms): 206 s on 16 vCPUs (Intel Xeon).", "LAK Fermi sheets at 295 K, for the sum over their triangles, in our DFT code (5 atoms): 54 s on 16 vCPUs (AMD EPYC).", "HSE06 Fermi sheets at 295 K, for the sum over their triangles, in our DFT code (5 atoms): 195 s on 16 vCPUs (Intel Xeon).", "r²SCAN with spin–orbit coupling Fermi sheets at 295 K, for the sum over their triangles, in our DFT code (5 atoms): 282 s on 16 vCPUs (AMD EPYC).", "r²SCAN Fermi sheets at 0 K, for the sum over their triangles, in our DFT code (5 atoms): 34 s on 16 vCPUs (Intel Xeon)."]}